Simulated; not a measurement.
{"formula": "V5NiRh4", "space_group": "Pmmm", "property": "plasma frequency and Fermi velocity", "method": {"name": "r²SCAN", "program": "The DFT code and BoltzTraP2 26.3.1", "known_error": "In our tests on 28 metals, its plasma frequencies missed the measured ones by 13% in the median and were mostly too high, most of all in the magnets Fe and FeSn, at 1.7 and 2.6 times the measured."}, "notes": ["BoltzTraP2 interpolated the bands from 6720 irreducible k-points. The sums over the Fermi surface are at 300 K, without spin–orbit coupling. The plasma frequency is Drude's, unscreened. All electrons are taken to have one mean free path λ, which isn't calculated. Correlations that make electrons heavier are left out.", "These are the figures of the magnetic order that is given, and can change much with that order.", "The remaining notes are on the crystal's structure and ground state.", "r²SCAN can give a metal moments that are too large, or that the real one lacks, and can choose the wrong order."], "values": {"plasma_frequency_eV": 3.92, "rms_fermi_velocity_1e5_m_per_s": 3.08, "resistivity_times_mean_free_path_1e-16_ohm_m2": 10.8, "lowest_plasma_frequency_eV": 2.97, "highest_plasma_frequency_eV": 4.61, "resistivity_times_mean_free_path_along_best_axis_1e-16_ohm_m2": 7.97, "resistivity_times_mean_free_path_along_worst_axis_1e-16_ohm_m2": 20.0}, "structure": {"cell": {"a": 2.722, "b": 3.613, "c": 13.402}, "sites": [["V", "1a", 0, 0, 0], ["V", "2q", 0, 0, 0.204], ["V", "2q", 0, 0, 0.4059], ["Ni", "1h", 0.5, 0.5, 0.5], ["Rh", "2t", 0.5, 0.5, 0.1022], ["Rh", "2t", 0.5, 0.5, 0.3068]], "relaxed_in": "r²SCAN", "starting_structure": "a calculated one from the Alexandria database"}, "ground_state": {"method": "r²SCAN", "program": "dft", "energy_above_hull_meV_per_atom": 48, "magnetic_order": "antiferromagnetic"}, "notes_on_the_results": {"notes": ["The plasma frequency is 4.61 eV along a, 4.01 along b and 2.97 along c, with a root mean square of 3.92. On their own k-mesh, these sums have 0.82 states per eV and atom at the Fermi level.", "The resistivity times λ is 7.97 × 10⁻¹⁶ Ω m² along a, 9.77 along b and 20.0 along c, with a harmonic mean of 10.8."]}, "run_times": {"this_property": ["r²SCAN single point with band energies, 52 runs (20 atoms, 360 k-points, spin-polarised): from 55 s (bands at 70 k-points) to 2.2 min (bands at 268 k-points) on 16 vCPUs (AMD EPYC), summing to 86 min.", "BoltzTraP2, band interpolation and Boltzmann transport, 5 runs (20 atoms): from 5 s (40 bands, 70 irreducible k-points) to 51 s (42 bands, 2,450 irreducible k-points) on 4 vCPUs (AMD EPYC), summing to 78 s.", "BoltzTraP2, band interpolation and Boltzmann transport (20 atoms, 42 bands, 6,720 irreducible k-points): 3.3 min on 32 vCPUs (AMD EPYC).", "Together these used 25 vCPU-hours."]}}